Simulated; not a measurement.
{"formula": "Sc3Se2S2", "space_group": "C2/m", "property": "phonon-limited electrical resistivity", "method": {"name": "Harmonic phonons and their coupling to the electrons by linear response in r²SCAN, without spin–orbit coupling, and then the Boltzmann equation, whose result our own script scales to the converged plasma energy", "program": "dft", "known_error": "In our tests it gave 0.35 to 1.6 times the measured resistivities of 37 compounds, and typically 0.85 times."}, "notes": ["The mesh of phonons stands for a supercell 11 Å wide. The electrons' smearing of 0.4 eV, with which the phonons were calculated, can hide a weak charge-density wave. For the sums over the Fermi surface, the phonons and their coupling were interpolated onto a much denser mesh.", "The resistivity that is given without an axis is the inverse of the conductivity's mean over directions, the mean free path is a mean too, and the plasma energy a root mean square.", "In our tests on 20 superconductors, λ in r²SCAN was typically 1.5 times the value inferred from experiment."], "caution": "Some of these results are doubtful; see the notes after them.", "structure": {"cell": {"a": 12.345, "b": 3.723, "c": 6.575, "beta": 99.48}, "sites": [["Sc", "2a", 0, 0, 0], ["Sc", "4i", 0.2448, 0, 0.7498], ["Se", "4i", 0.1234, 0, 0.3737], ["S", "4i", 0.3726, 0, 0.1114]], "relaxed_in": "r²SCAN", "starting_structure": "a calculated one from the Alexandria database"}, "values": {"resistivity_300K_microohm_cm": 33, "principal_resistivity_300K_microohm_cm": [26, 32, 46], "directions_of_principal_resistivity": ["along b", "at 30° to c", "at 20° to a"], "resistivity_rise_300K_percent_per_K": 0.38, "resistivity_77K_microohm_cm": 3.8, "resistivity_of_8nm_wire_along_best_of_three_axes_300K_microohm_cm": 45, "current_weighted_mean_free_path_300K_nm": 8.8, "drude_lifetime_300K_fs": 15, "electronic_thermal_conductivity_by_wiedemann_franz_300K_W_per_m_K": 22, "plasma_energy_eV": 3.1, "principal_plasma_energy_eV": [2.5, 3.0, 3.8], "directions_of_principal_plasma_energy": ["at 20° to a", "at 29° to c", "along b"], "root_mean_square_fermi_speed_1e6_m_per_s": 0.53, "states_of_both_spins_at_fermi_level_per_eV_per_atom": 0.28, "electron_phonon_coupling_lambda": 0.24, "transport_electron_phonon_coupling": 0.3, "phonon_energy_below_which_half_of_the_transport_coupling_lies_meV": 24, "phonon_energy_below_which_half_of_the_resistivity_at_77K_lies_meV": 20}, "ground_state": {"method": "r²SCAN", "program": "dft", "energy_above_hull_meV_per_atom": 3, "magnetic_order": "none"}, "notes_on_the_results": {"notes": ["In μΩ cm, the resistivity is 1207 times the transport coupling, λ_tr, over the square of the plasma energy in eV, times 0.93 for how fully 300 K excites the phonons, and times 0.97 for the rest: the current favours the states that scatter least, and the bands change within kT of the Fermi level. The rise with temperature and the value at 77 K are by Ziman's formula, which at 77 K lay 10 to 80% above the full Boltzmann equation in our tests.", "The wire is a square one along b, the best of three directions at right angles, whose walls scatter every electron diffusely. Wires in other directions may differ: in our two tests on cubic metals, they gave up to 7% more in NiAl, and about twice as much in ReO₃.", "The mean free path isn't scaled to the converged plasma energy, and its convergence with the mesh for the Fermi surface wasn't checked. With an eighth of the points on the mesh for the Fermi surface, the resistivity comes out 1% lower, and the wire's differs by 1%. The full mesh's density of states is within 3% of the converged one. The phonons' own mesh wasn't refined. The phonons were calculated directly at none of the wavevectors that would double the primitive cell, so an instability there could be missed."]}, "run_times": {"this_property": ["r²SCAN single point (7 atoms, 72 k-points): 7 s on 4 vCPUs (AMD EPYC).", "r²SCAN single point (7 atoms, 640 k-points): 8 s on 16 vCPUs (AMD EPYC).", "r²SCAN relaxation (7 atoms, 270 k-points, 2 steps): 8 s on 16 vCPUs (AMD EPYC).", "r²SCAN DFPT electron–phonon coupling with its ground state, Boltzmann resistivity and Eliashberg equations (7 atoms, 243 k-points, 9-point q-mesh, 4,608-point fine k- and q-mesh): 38 min on 60 vCPUs (Intel Xeon).", "Together these used 38 vCPU-hours."]}}